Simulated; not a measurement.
{"formula": "Ba2RhC2", "space_group": "P-3m1", "property": "relaxed structure and formation energy", "method": {"name": "r²SCAN", "program": "dft", "known_error": "On alloys and other crystals with few anions or none in our tests, it missed measured formation enthalpies by 0.05 eV per atom and volumes by 1.5% on average. Its competing phases and elements may have used one too. Put on one zero, their energies agreed within 0.13 meV per atom in nine of ten, but about one magnetic run in fifty ended in another state."}, "notes": ["A learned potential took the relaxation's first steps, and DFT finished it. No distortion of lower symmetry was looked for, except any that an order of spins or orbitals brings, so the crystal may be unstable against one.", "The hull is built from a list of measured and predicted phases of these elements, in the same method. Most of those were relaxed by a learned potential and then loosely by DFT, which in a few left the potential's cell as it was.", "In our tests the cohesive energies of 22 transition metals missed by 0.4 eV per atom on average, and a compound carries its elements' errors in proportion.", "The states at the Fermi level are averaged over about 0.1 eV.", "The formation energy is relative to bcc Ba, fcc Rh and graphite.", "Our list of phases has no other structure of this formula, so none was compared."], "structure": {"cell": {"a": 5.058, "c": 5.321}, "sites": [["Ba", "2d", "1/3", "2/3", 0.2706], ["Rh", "1a", 0, 0, 0], ["C", "2c", 0, 0, 0.378]], "relaxed_in": "r²SCAN", "before_relaxation": {"source": "a calculated one, made by putting other elements into a structure from the Materials Project or the Crystallography Open Database and relaxing it with the learned potential PET-OMat", "space_group": "P-3m1", "cell": {"a": 5.067, "c": 5.364}, "sites": [["Ba", "2d", "1/3", "2/3", 0.27], ["Rh", "1a", 0, 0, 0], ["C", "2c", 0, 0, 0.3778]]}}, "values": {"formation_energy_eV_per_atom": -0.28, "energy_above_hull_meV_per_atom": 0, "cohesive_energy_eV_per_atom": 5.23, "band_gap_eV": 0.0, "states_at_fermi_level_per_eV_per_atom": 0.81, "unenhanced_sommerfeld_coefficient_mJ_per_K2_per_mol_of_atoms": 1.92, "density_g_per_cm3": 5.66, "volume_Å3_per_atom": 23.57, "magnetic_order": "none", "dimensions_of_bonding": 3, "is_polar": false, "nearest_neighbours_Å": {"C–C": 1.3, "Rh–C": 2.01, "Ba–C": 2.98}, "neighbours": {"Ba": "3 C at 2.98 Å [BaC₃, with angles of 116°; 3 more C at 3.47 Å]", "Rh": "2 C at 2.01 Å (180° apart)", "C": "1 C at 1.30 Å, 1 Rh at 2.01 Å (C–C–Rh 180°) and 3 Ba at 2.98 Å"}, "shortest_distances_of_other_pairs_Å": {"Ba–Rh": 3.26, "Ba–Ba": 3.81}, "lowest_mixture_of_other_formulas": [{"formula": "Ba4Rh3C5", "space_group": "C2/m", "share_of_atoms": 0.549, "formation_energy_eV_per_atom": -0.206, "structure_is_by_analogy": true}, {"formula": "Ba3Rh", "space_group": "C2/m", "share_of_atoms": 0.251, "formation_energy_eV_per_atom": -0.224, "structure_is_by_analogy": true}, {"formula": "BaC6", "space_group": "P6_3/mmc", "share_of_atoms": 0.2, "formation_energy_eV_per_atom": -0.142, "structure_is_from": "the Materials Project"}], "energy_above_that_mixture_meV_per_atom": -82}, "notes_on_the_results": {"notes": ["Through its 3 C, Ba shares corners with 6 Ba (Ba–C–Ba 116°). That count leaves out Rh.", "No lower state came from starting with parallel or opposed spins."]}, "run_times": {"relaxation_and_ground_state": ["The learned potential PET-MAD, first guess at the structure, which DFT may not use (5 atoms): 9 s on 4 vCPUs (AMD EPYC).", "r²SCAN single point, 11 runs: from 5 s (5 atoms, 336 k-points, light settings) to 21 s (10 atoms, 168 k-points, spin-polarised, light settings) on 4 vCPUs, summing to 2.2 min.", "r²SCAN relaxation (5 atoms, 448 k-points, 6 steps): 22 s on 4 vCPUs (AMD EPYC 7R43).", "r²SCAN single point with band energies (5 atoms, 486 k-points, bands at 262 k-points): 15 s on 4 vCPUs (Intel Xeon 6975P-C).", "Together these used 12 vCPU-minutes."]}}